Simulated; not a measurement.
{"formula": "BaNi2S3", "space_group": "Cmcm", "property": "Bader charges", "method": {"name": "r²SCAN, with Bader's analysis of the density", "program": "our DFT code", "known_error": "In our tests on over 100 crystals, our DFT code's and VASP's mean charges of an element differed by 0.01 e in the median, and by about 0.3 e at most, in perchlorates, where our DFT code's match a calculation with all the electrons."}, "notes": ["Sites are numbered by element in the order of the structure's list, and are given only where an element's atoms differ by 0.05 e or more.", "A Bader charge is not an oxidation state: in a salt it's usually smaller, and in an alloy it also counts how the atoms share the space.", "Our own script averages the atoms' charges, and gives any maximum of the density on a bond between two like atoms of a non-metal or metalloid to those atoms.", "The remaining notes are on the crystal's structure and ground state.", "r²SCAN's large moments can open a gap in a chalcogenide or pnictide of Fe, Co or Ni that is really a metal, as FeSe is, though a real gap may also be over twice as wide.", "r²SCAN can choose the wrong magnetic order, or give one to a crystal that really has none."], "caution": "The crystal's structure or ground state is in some doubt; see the notes after the results.", "structure": {"cell": {"a": 8.874, "b": 10.988, "c": 5.135}, "sites": [["Ba", "4c", 0, 0.1842, 0.25], ["Ni", "8e", 0.343, 0, 0], ["S", "4c", 0, 0.6107, 0.25], ["S", "8g", 0.2111, 0.8772, 0.25]], "relaxed_in": "r²SCAN", "starting_structure": "a calculated one from the Alexandria database"}, "values": {"mean_charges_e": {"Ba": 1.54, "Ni": 0.58, "S": -0.9}, "charges_of_unlike_sites_e": {"S1": -0.77, "S2": -0.96}, "mean_basin_volumes_Å3": {"Ba": 26.5, "Ni": 11.5, "S": 25.2}}, "ground_state": {"method": "r²SCAN", "program": "our DFT code", "energy_above_hull_meV_per_atom": 66, "magnetic_order": "antiferromagnetic"}, "notes_on_the_results": {"notes": ["The remaining notes are on the crystal's structure and ground state.", "Another structure of this formula, one built by analogy with a form of BaPt₂S₃, in space group P4_12_12, lies 29 meV per atom below the crystal."]}, "run_times": {"this_property": ["Our DFT code, r²SCAN single point with Bader charges (24 atoms, 180 k-points, spin-polarised): 2.3 min on 16 vCPUs (Intel Xeon)."]}}